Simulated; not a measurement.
{"formula": "ZrTi2Co", "space_group": "P4/mmm", "property": "optical response and colour of a metal", "method": {"name": "r²SCAN", "program": "our DFT code", "known_error": "In our tests on 21 metals, its reflectance near 633 nm missed the measured one by 4 percentage points in the median, but by 19 to 28 in copper, TiN and AuAl₂, and in an earlier test by 38 in VN."}, "notes": ["The spectrum is that of independent particles, without local fields or spin–orbit coupling. The free electrons' damping isn't calculated, but taken as 0.1 eV. The transitions between bands are smeared by 0.1 eV, and their lifetimes, which would smooth peaks and dips, are left out.", "A reflectance is a flat surface's at normal incidence, and the colour is that of its mirror reflection in daylight. They and ε are means over polarisations. The film is free-standing and has that mean ε, and the sunlight is AM1.5G. The sphere is far smaller than the wavelength, and a value for a range is a mean over photon energy.", "These are the figures of the magnetic order that is given, and can change much with that order. The plasma energy and colour can be far off if the moments are false.", "The lowest plasmon is taken as the first energy at which ε₁ rises through zero with an ε₂ under 2, or under 5 if that zero is sharp. The strongest peak of energy loss can lie far higher. Over 8 eV ε₁ often grazes zero, so the plasmon can be many eV wide, and another zero could have counted. Its energy hasn't been tested against measurement.", "The remaining notes are on the crystal's structure and ground state.", "r²SCAN puts the magnetic metals Cr, Fe and Co too low in energy beside many of their compounds, so one that has been made can seem unstable, most of all where that element is among its competing phases.", "r²SCAN can give a metal moments that are too large, or that the real one lacks, and can choose the wrong order."], "caution": "The crystal's structure or ground state is in some doubt; see the notes after the results.", "values": {"unscreened_plasma_energy_of_free_electrons_eV": 4.13, "least_unscreened_plasma_energy_over_polarisations_eV": 3.58, "polarisation_of_plasmon_and_onset": "across c", "lowest_plasmon_eV": 16.2, "interband_onset_eV": null, "reflectance_percent": {"450 nm": 55, "550 nm": 57, "633 nm": 57, "650 nm": 58}, "permittivity_at_633_nm": {"ε1": -0.59, "ε2": 24}, "interband_ε2": {"0.5 eV": 80, "0.75 eV": 56, "1 eV": 37, "1.25 eV": 33, "1.5 eV": 29, "2 eV": 23, "3 eV": 20, "5 eV": 8.9}, "plasmonic_quality_−ε1/ε2_at_633_nm": 0.02, "colour_CIELAB": {"L*": 80, "a*": 1, "b*": 1, "C*": 1}, "sunlight_absorbed_by_an_opaque_piece_percent": 39, "daylight_through_a_10_nm_film_percent": 19, "width_of_hyperbolic_range_eV": 0.0, "absorption_of_a_small_sphere_in_water_um2_per_um3": {"400 to 700 nm": 12, "700 to 1350 nm": 4.5}, "mean_interband_ε2_from_800_to_2500_nm": 44}, "structure": {"cell": {"a": 3.051, "c": 7.129}, "sites": [["Zr", "1a", 0, 0, 0], ["Ti", "2h", 0.5, 0.5, 0.2948], ["Co", "1b", 0, 0, 0.5]], "relaxed_in": "r²SCAN", "starting_structure": "a calculated one from the Alexandria database"}, "ground_state": {"method": "r²SCAN", "program": "our DFT code", "energy_above_hull_meV_per_atom": 65, "magnetic_order": "ferromagnetic", "kind_of_order_is_decided_in_this_method": false}, "repeats": [{"of": "a metal's optical spectrum", "report": ["Where the record gives no value, any figure that this repeat has for it isn't a value either.", "Optical spectrum by independent particles, in VASP with r²SCAN, on the structure that r²SCAN relaxed in our DFT code, without local fields or spin–orbit coupling. It takes from our DFT code what the highest bands add to ε₁. The free electrons' damping isn't calculated, but taken as 0.1 eV. VASP smears the transitions by 0.25 eV, against 0.1 in our DFT code, so more of the lowest ones' absorption can show at 0.5 eV.", "The free electrons' plasma energy is 4.04 eV (4.3 across c and 3.4 along c). The plasmon is given for light polarised across c, where the crystal conducts best. That polarisation's ε₁ first rises through zero at 1.33 eV, but with an ε₂ of 29 that is too damped to count as a plasmon. The lowest zero that is sharp, or has little loss, is the plasmon at 16.19 eV.", "The transitions between bands give a mean ε₂ of 75 at 0.5 eV, 40 at 1 eV, 24 at 2 eV, 19 at 3 eV and 9.0 at 5 eV. For light polarised across c, their ε₂ is already over 1 at 0.3 eV, the lowest energy that is looked at, so no onset is given. A clear window, in which it stays under 1 just above the plasmon, is looked for only where the plasmon lies under 5 eV.", "At 633 nm (1.96 eV) the mean ε is −0.21 + 24i, so that −ε₁/ε₂ is 0.01, and a flat surface reflects 57%, as a mean over polarisations. By axis, ε is 1.4 + 24i across c and −3.3 + 24i along c. By axis it reflects 56% across c and 59% along c, a contrast of 3 points.", "It reflects 54% at 450 nm, 56% at 550 nm and 57% at 650 nm. In daylight that is a lightness L* of 79, with a* = 1 (red is positive and green negative) and b* = 1 (yellow is positive and blue negative), for a chroma of 1.", "An opaque piece absorbs 40% of sunlight (AM1.5G), and a free film 10 nm thick, with its ε averaged over directions, would pass 19% of daylight.", "A sphere of it in water, far smaller than the wavelength, has a cross-section for absorption, in μm² for each μm³, of 12 from 400 to 700 nm and 4.5 from 700 to 1350 nm, as means over photon energy. It has no strong, clear peak between 0.5 and 5 eV, but rises to 55 by 5 eV. The sphere's plasmon needs ε₁ near −3.5 and a small ε₂.", "From 800 to 2500 nm the transitions between bands give a mean ε₂ of 45. Within that range their ε₂ is 75 at 0.5 eV, 56 at 0.75 eV, 40 at 1 eV, 33 at 1.25 eV and 30 at 1.5 eV.", "From 1.33 eV to 2.72 eV, ε₁ is negative for one polarisation and positive for another, and that is the widest of several such stretches. But to count as hyperbolic it has to be larger in size than ε₂ in both, and no such range is 0.05 eV wide. Within that stretch it comes nearest at 1.63 eV, where ε is 1.7 + 27i across c and −5.1 + 30i along c.", "These values are from the mean of the spectra on several k-meshes, whose plasma energies are 4.0, 4.0 and 4.1 eV."]}], "notes_on_the_results": {"notes": ["The free electrons' plasma energy is 4.13 eV (4.4 across c and 3.6 along c). The plasmon is given for light polarised across c, where the crystal conducts best. That polarisation's ε₁ first rises through zero at 1.24 eV, but with an ε₂ of 29 that is too damped to count as a plasmon. The lowest zero that is sharp, or has little loss, is the plasmon at 16.20 eV.", "For light polarised across c, the ε₂ of the transitions between bands is already over 1 at 0.3 eV, the lowest energy that is looked at, so no onset is given. A clear window, in which it stays under 1 just above the plasmon, is looked for only where the plasmon lies under 5 eV.", "At 633 nm, by axis, ε is 0.64 + 24i across c and −3.1 + 23i along c. Depending on the polarisation, it reflects 56% across c and 59% along c, a contrast of 3 points.", "The absorption of a small sphere of it in water has no strong, clear peak between 0.5 and 5 eV, but rises to 54 μm² per μm³ by 5 eV. The sphere's plasmon needs ε₁ near −3.5 and a small ε₂.", "From 1.25 eV to 2.27 eV, ε₁ is negative for one polarisation and positive for another, and that is the widest of several such stretches. But to count as hyperbolic it has to be larger in size than ε₂ in both, and no such range is 0.05 eV wide. Within that stretch it comes nearest at 1.64 eV, where ε is 3.0 + 28i across c and −5.0 + 29i along c.", "The remaining notes are on the crystal's structure and ground state.", "Another structure of this formula, one from OQMD in space group Cmcm, lies 20 meV per atom below the crystal.", "The magnetic order is undecided, since the lowest states are too close to rank with confidence."]}, "run_times": {"this_property": ["Our DFT code, r²SCAN single point with independent-particle optics (4 atoms, 3,072 k-points, 1,536-point k-mesh for the optics, 69 bands, k·p interpolation between the k-points, spin-polarised): 60 s on 4 vCPUs (AMD EPYC)."]}}